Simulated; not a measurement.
{"formula": "CuAsBr", "space_group": "R-3m", "property": "relaxed structure and formation energy", "method": {"name": "r²SCAN+rVV10", "program": "dft", "known_error": "On layered crystals in our tests, it missed measured formation enthalpies by 0.08 eV per atom and volumes by 1.9% on average. Its competing phases and elements may have used any of our builds. Put on one zero, their energies agreed within 0.13 meV per atom in nine of ten, but about one magnetic run in fifty ended in another state."}, "notes": ["The hull is built from a list of measured and predicted phases of these elements, in the same method. Most of those were relaxed by a learned potential and then loosely by DFT, which in a few left the potential's cell as it was.", "In our tests the cohesive energies of 22 transition metals missed by 0.4 eV per atom on average, and a compound carries its elements' errors in proportion.", "The formation energy is relative to fcc Cu, grey As and solid Br₂.", "r²SCAN binds monovalent Cu in halides too weakly against divalent Cu and the metal, by 0.3 to 0.5 eV for each Cu atom in our tests against measurement. So it makes the real CuCl, CuBr and CuI unstable, and halides with less Cu too stable.", "r²SCAN+rVV10 puts Cu's and Ag's filled d levels too high, so such a compound's gap is typically 1 to 2 eV too narrow, and can close."], "caution": "Some of these results are doubtful; see the notes after them.", "values": {"formation_energy_eV_per_atom": -0.259, "energy_above_hull_meV_per_atom": 0, "cohesive_energy_eV_per_atom": 3.15, "band_gap_eV": 0.0, "states_at_fermi_level_per_eV_per_atom": 0.03, "unenhanced_sommerfeld_coefficient_mJ_per_K2_per_mol_of_atoms": 0.08, "density_g_per_cm3": 5.29, "volume_Å3_per_atom": 22.85, "magnetic_order": "none", "dimensions_of_bonding": 2, "is_polar": false, "nearest_neighbours_Å": {"Cu–As": 2.27, "Cu–Br": 2.42}, "neighbours": {"Cu": "1 As at 2.27 Å and 3 Br at 2.42 Å [CuAsBr₃ tetrahedron, angles 103 to 115°]", "As": "1 Cu at 2.27 Å and 3 As at 2.54 Å", "Br": "3 Cu at 2.42 Å"}, "shortest_distances_of_other_pairs_Å": {"Cu–Cu": 3.78}, "lowest_mixture_of_other_formulas": [{"formula": "CuAs4Br", "space_group": "P-1", "share_of_atoms": 0.5, "formation_energy_eV_per_atom": -0.121, "structure_is_from": "our own calculations"}, {"formula": "Cu3Br4", "space_group": "P-43m", "share_of_atoms": 0.438, "formation_energy_eV_per_atom": -0.405, "structure_is_from": "OQMD"}, {"formula": "Cu", "share_of_atoms": 0.062}], "energy_above_that_mixture_meV_per_atom": -21}, "structure": {"cell": {"a": 3.783, "c": 33.184}, "sites": [["Cu", "6c", 0, 0, 0.0786], ["As", "6c", 0, 0, 0.1471], ["Br", "6c", 0, 0, 0.3806]], "relaxed_in": "r²SCAN+rVV10", "before_relaxation": {"source": "a guess, made by putting other elements into another crystal's structure, and relaxing or resizing it with learned potentials", "space_group": "C2/m", "cell": {"a": 6.729, "b": 3.841, "c": 11.611, "beta": 97.05}, "sites": [["Cu", "4i", 0.1103, 0, 0.245], ["As", "4i", 0.1548, 0, 0.445], ["Br", "4i", 0.424, 0, 0.163]]}}, "notes_on_the_results": {"notes": ["DFT reaches this structure both by itself and after a learned potential has taken the relaxation's first steps. No distortion of lower symmetry was looked for, except any that an order of spins or orbitals brings, so the crystal may be unstable against one.", "The states at the Fermi level are averaged over about 0.1 eV. Its bands overlap so little that this average may be what gives it most of them, so they and the Sommerfeld coefficient are only rough.", "The crystal's relaxation began in space group C2/m with 6 atoms in the primitive cell, and ended within 0.03 Å of the higher symmetry of space group R-3m.", "Through its 1 As and 3 Br, Cu shares corners with 6 Cu (Cu–Br–Cu 103°).", "The strongest bonds, judged by their lengths, form layers, and the shortest contact between those is Br–Br at 3.82 Å.", "No other structure of this formula was found to lie lower.", "No lower state came from starting with parallel or opposed spins.", "It has no gap, as the valence and conduction bands overlap, by at least 0.03 eV."]}, "run_times": {"relaxation_and_ground_state": ["The learned potential PET-MAD, first guess at the structure, which DFT may not use (6 atoms): 11 s on 4 vCPUs (AMD EPYC).", "r²SCAN+rVV10 single point, 5 runs (6 atoms): from 11 s (72 k-points, spin-polarised) to 17 s (243 k-points, light settings) on 4 vCPUs, summing to 62 s.", "r²SCAN+rVV10 single point, 7 runs (spin-polarised, light settings): from 7 s (6 atoms, 243 k-points) to 12 s (12 atoms, 144 k-points) on 16 vCPUs (AMD EPYC), summing to 58 s.", "r²SCAN+rVV10 relaxation, 3 runs (6 atoms): from 13 s (288 k-points, 9 steps) to 20 s (676 k-points, 6 steps) on 16 vCPUs, summing to 53 s.", "r²SCAN+rVV10 relaxation, 2 runs (6 atoms, 98 k-points): 16 s (5 steps) and 21 s (7 steps) on 4 vCPUs.", "r²SCAN+rVV10 single point with band energies, 2 runs (6 atoms, 363 k-points): 10 s (bands at 421 k-points) and 24 s (bands at 1,555 k-points) on 16 vCPUs (AMD EPYC).", "r²SCAN+rVV10 single point with band energies, 2 runs (6 atoms, 363 k-points): 11 s (bands at 28 k-points) and 28 s (bands at 30 k-points) on 4 vCPUs.", "Together these used 49 vCPU-minutes."]}}